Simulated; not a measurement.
{"series": "On LaCl₃(10-10), one La atom takes one H after another", "what_changes": "their number", "about": "These values are gathered from the members' own records, and the series may have further members that aren't given here. A pair of members is compared in the methods that have both. The methods disagree on it if two put it in opposite orders, each by more than any stated margin, and it's otherwise too close to tell if one is within that margin. Signs are counted likewise. A percentage is null where the mean size is within the margin. Agreement between methods doesn't show that they're right.", "quantities": [{"quantity": "the energy to take up the last ligand from its acid, in eV", "methods_and_checks": ["A model of a step in thermal atomic layer etching. Materials and reagents are varied systematically, so this pair needn't be a known or workable etch. Each value is the energy of its equation's right side less the left, so a large positive one is a very unfavourable step. What isn't in square brackets is a gas. Each gas is the one written molecule, though some would condense or form dimers, as those of Al and Ga do strongly. Plane-wave PAW DFT, with no zero-point terms. Learned potentials proposed the structures, r²SCAN+rVV10 converged them, and any other method is a single point on those. RPBE has no dispersion term, so can put a state that dispersion binds, as it does a large adsorbed molecule, far too high. This sort missed our check against the temperatures at which chlorosilanes and TiCl₄ begin to etch fluoride powders, which tests only an order. Over 17 cases, the energy of an atom's whole removal from one flat face in r²SCAN+rVV10 put 28 of 38 like pairs (74%) in the measured order, where the mark was 75% and chance gives 50%. Those cases rest on seven slabs, and no other ligand or sort of surface was tested. With two or more ligands on the atom, one search alone can miss a far lower form. "], "members": [{"member": "1", "note": "[surface] + H₂ → [La with 1 H] + HCl.", "r²SCAN+rVV10": 2.35, "HSE06-D3(BJ)": 2.27, "rev-vdW-DF2": 2.24, "RPBE": 1.76, "ωB97M-V": 2.32}, {"member": "2", "note": "[La with 1 H] + H₂ → [La with 2 H] + HCl. With 2 H, a form with a ligand on a neighbouring atom may lie lower. With 2 H, 1 H lies under the surface, and no way there was calculated. So that state's energy isn't that of binding on top.", "r²SCAN+rVV10": 2.31, "HSE06-D3(BJ)": 2.24, "rev-vdW-DF2": 2.21, "RPBE": 1.67, "ωB97M-V": 2.28}, {"member": "3", "note": "[La with 2 H] + H₂ → [La with 3 H] + HCl. With 2 H, a form with a ligand on a neighbouring atom may lie lower. With 2 H, 1 H lies under the surface, and no way there was calculated. So that state's energy isn't that of binding on top. With 3 H, a form with a ligand on a neighbouring atom may lie lower. With 3 H, 2 H lie under the surface, and no way there was calculated. So that state's energy isn't that of binding on top.", "r²SCAN+rVV10": 2.26, "HSE06-D3(BJ)": 2.18, "rev-vdW-DF2": 2.16, "RPBE": 1.64, "ωB97M-V": 2.23}], "agreement": {"margin": 0.03, "all methods but RPBE": {"on_each_member's_sign": {"agree": 3, "disagree": 0}, "on_each_pair's_order": {"agree": 2, "disagree": 0, "too_close_to_tell": 1}}, "all methods": {"on_each_member's_sign": {"agree": 3, "disagree": 0}, "on_each_pair's_order": {"agree": 1, "disagree": 0, "too_close_to_tell": 2}}, "HSE06-D3(BJ) against r²SCAN+rVV10": {"on_each_member's_sign": {"agree": 3, "disagree": 0}, "on_each_pair's_order": {"agree": 2, "disagree": 0, "too_close_to_tell": 1}, "mean_difference": -0.0767, "mean_absolute_difference_as_percent_of_the_mean_size": 3.3, "mean_absolute_difference_in_changes_between_members_as_percent_of_their_mean_size": 11.1}, "rev-vdW-DF2 against r²SCAN+rVV10": {"on_each_member's_sign": {"agree": 3, "disagree": 0}, "on_each_pair's_order": {"agree": 2, "disagree": 0, "too_close_to_tell": 1}, "mean_difference": -0.103, "mean_absolute_difference_as_percent_of_the_mean_size": 4.5, "mean_absolute_difference_in_changes_between_members_as_percent_of_their_mean_size": 11.1}, "ωB97M-V against r²SCAN+rVV10": {"on_each_member's_sign": {"agree": 3, "disagree": 0}, "on_each_pair's_order": {"agree": 3, "disagree": 0}, "mean_difference": -0.03, "mean_absolute_difference_as_percent_of_the_mean_size": 1.3, "mean_absolute_difference_in_changes_between_members_as_percent_of_their_mean_size": 0.0}, "RPBE against r²SCAN+rVV10": {"on_each_member's_sign": {"agree": 3, "disagree": 0}, "on_each_pair's_order": {"agree": 2, "disagree": 0, "too_close_to_tell": 1}, "mean_difference": -0.617, "mean_absolute_difference_as_percent_of_the_mean_size": 26.7, "mean_absolute_difference_in_changes_between_members_as_percent_of_their_mean_size": 55.6}}}, {"quantity": "the energy for the atom to leave with its ligands, in eV", "methods_and_checks": ["A model of a step in thermal atomic layer etching. Materials and reagents are varied systematically, so this pair needn't be a known or workable etch. Each value is the energy of its equation's right side less the left, so a large positive one is a very unfavourable step. What isn't in square brackets is a gas. Each gas is the one written molecule, though some would condense or form dimers, as those of Al and Ga do strongly. Plane-wave PAW DFT, with no zero-point terms. Learned potentials proposed the structures, r²SCAN+rVV10 converged them, and any other method is a single point on those. RPBE has no dispersion term, so can put a state that dispersion binds, as it does a large adsorbed molecule, far too high. This sort missed our check against the temperatures at which chlorosilanes and TiCl₄ begin to etch fluoride powders, which tests only an order. Over 17 cases, the energy of an atom's whole removal from one flat face in r²SCAN+rVV10 put 28 of 38 like pairs (74%) in the measured order, where the mark was 75% and chance gives 50%. Those cases rest on seven slabs, and no other ligand or sort of surface was tested. With two or more ligands on the atom, one search alone can miss a far lower form. "], "members": [{"member": "1", "note": "[La with 1 H] → [vacancy] + LaHCl₂.", "r²SCAN+rVV10": 5.07, "HSE06-D3(BJ)": 5.21, "rev-vdW-DF2": 4.69, "RPBE": 2.78, "ωB97M-V": 5.51}, {"member": "2", "note": "[La with 2 H] → [vacancy] + LaH₂Cl. With 2 H, a form with a ligand on a neighbouring atom may lie lower. With 2 H, 1 H lies under the surface, and no way there was calculated. So that state's energy isn't that of binding on top.", "r²SCAN+rVV10": 5.27, "HSE06-D3(BJ)": 5.37, "rev-vdW-DF2": 4.92, "RPBE": 3.45, "ωB97M-V": 5.63}, {"member": "3", "note": "[La with 3 H] → [vacancy] + LaH₃. With 3 H, a form with a ligand on a neighbouring atom may lie lower. With 3 H, 2 H lie under the surface, and no way there was calculated. So that state's energy isn't that of binding on top.", "r²SCAN+rVV10": 5.54, "HSE06-D3(BJ)": 5.59, "rev-vdW-DF2": 5.22, "RPBE": 4.17, "ωB97M-V": 5.83}], "agreement": {"margin": 0.03, "all methods but RPBE": {"on_each_member's_sign": {"agree": 3, "disagree": 0}, "on_each_pair's_order": {"agree": 3, "disagree": 0}}, "all methods": {"on_each_member's_sign": {"agree": 3, "disagree": 0}, "on_each_pair's_order": {"agree": 3, "disagree": 0}}, "HSE06-D3(BJ) against r²SCAN+rVV10": {"on_each_member's_sign": {"agree": 3, "disagree": 0}, "on_each_pair's_order": {"agree": 3, "disagree": 0}, "mean_difference": 0.0967, "mean_absolute_difference_as_percent_of_the_mean_size": 1.8, "mean_absolute_difference_in_changes_between_members_as_percent_of_their_mean_size": 19.1}, "rev-vdW-DF2 against r²SCAN+rVV10": {"on_each_member's_sign": {"agree": 3, "disagree": 0}, "on_each_pair's_order": {"agree": 3, "disagree": 0}, "mean_difference": -0.35, "mean_absolute_difference_as_percent_of_the_mean_size": 6.6, "mean_absolute_difference_in_changes_between_members_as_percent_of_their_mean_size": 12.8}, "ωB97M-V against r²SCAN+rVV10": {"on_each_member's_sign": {"agree": 3, "disagree": 0}, "on_each_pair's_order": {"agree": 3, "disagree": 0}, "mean_difference": 0.363, "mean_absolute_difference_as_percent_of_the_mean_size": 6.9, "mean_absolute_difference_in_changes_between_members_as_percent_of_their_mean_size": 31.9}, "RPBE against r²SCAN+rVV10": {"on_each_member's_sign": {"agree": 3, "disagree": 0}, "on_each_pair's_order": {"agree": 3, "disagree": 0}, "mean_difference": -1.83, "mean_absolute_difference_as_percent_of_the_mean_size": 34.5, "mean_absolute_difference_in_changes_between_members_as_percent_of_their_mean_size": 195.7}}}, {"quantity": "the energy of the whole removal from this site, in eV", "methods_and_checks": ["A model of a step in thermal atomic layer etching. Materials and reagents are varied systematically, so this pair needn't be a known or workable etch. Each value is the energy of its equation's right side less the left, so a large positive one is a very unfavourable step. What isn't in square brackets is a gas. Each gas is the one written molecule, though some would condense or form dimers, as those of Al and Ga do strongly. Plane-wave PAW DFT, with no zero-point terms. Learned potentials proposed the structures, r²SCAN+rVV10 converged them, and any other method is a single point on those. RPBE has no dispersion term, so can put a state that dispersion binds, as it does a large adsorbed molecule, far too high. This sort missed our check against the temperatures at which chlorosilanes and TiCl₄ begin to etch fluoride powders, which tests only an order. Over 17 cases, the energy of an atom's whole removal from one flat face in r²SCAN+rVV10 put 28 of 38 like pairs (74%) in the measured order, where the mark was 75% and chance gives 50%. Those cases rest on seven slabs, and no other ligand or sort of surface was tested. With two or more ligands on the atom, one search alone can miss a far lower form. "], "members": [{"member": "1", "note": "[surface] + H₂ → [vacancy] + LaHCl₂ + HCl.", "r²SCAN+rVV10": 7.42, "HSE06-D3(BJ)": 7.48, "rev-vdW-DF2": 6.93, "RPBE": 4.54, "ωB97M-V": 7.82}, {"member": "2", "note": "[surface] + 2 H₂ → [vacancy] + LaH₂Cl + 2 HCl.", "r²SCAN+rVV10": 9.93, "HSE06-D3(BJ)": 9.87, "rev-vdW-DF2": 9.37, "RPBE": 6.89, "ωB97M-V": 10.23}, {"member": "3", "note": "[surface] + 3 H₂ → [vacancy] + LaH₃ + 3 HCl.", "r²SCAN+rVV10": 12.45, "HSE06-D3(BJ)": 12.28, "rev-vdW-DF2": 11.83, "RPBE": 9.25, "ωB97M-V": 12.66}], "agreement": {"margin": 0.03, "all methods but RPBE": {"on_each_member's_sign": {"agree": 3, "disagree": 0}, "on_each_pair's_order": {"agree": 3, "disagree": 0}}, "all methods": {"on_each_member's_sign": {"agree": 3, "disagree": 0}, "on_each_pair's_order": {"agree": 3, "disagree": 0}}, "HSE06-D3(BJ) against r²SCAN+rVV10": {"on_each_member's_sign": {"agree": 3, "disagree": 0}, "on_each_pair's_order": {"agree": 3, "disagree": 0}, "mean_difference": -0.0567, "mean_absolute_difference_as_percent_of_the_mean_size": 1.0, "mean_absolute_difference_in_changes_between_members_as_percent_of_their_mean_size": 4.6}, "rev-vdW-DF2 against r²SCAN+rVV10": {"on_each_member's_sign": {"agree": 3, "disagree": 0}, "on_each_pair's_order": {"agree": 3, "disagree": 0}, "mean_difference": -0.557, "mean_absolute_difference_as_percent_of_the_mean_size": 5.6, "mean_absolute_difference_in_changes_between_members_as_percent_of_their_mean_size": 2.6}, "ωB97M-V against r²SCAN+rVV10": {"on_each_member's_sign": {"agree": 3, "disagree": 0}, "on_each_pair's_order": {"agree": 3, "disagree": 0}, "mean_difference": 0.303, "mean_absolute_difference_as_percent_of_the_mean_size": 3.1, "mean_absolute_difference_in_changes_between_members_as_percent_of_their_mean_size": 3.8}, "RPBE against r²SCAN+rVV10": {"on_each_member's_sign": {"agree": 3, "disagree": 0}, "on_each_pair's_order": {"agree": 3, "disagree": 0}, "mean_difference": -3.04, "mean_absolute_difference_as_percent_of_the_mean_size": 30.6, "mean_absolute_difference_in_changes_between_members_as_percent_of_their_mean_size": 6.4}}}, {"quantity": "the energy of the whole removal from the bulk crystal, in eV", "methods_and_checks": ["A model of a step in thermal atomic layer etching. Materials and reagents are varied systematically, so this pair needn't be a known or workable etch. Each value is the energy of its equation's right side less the left, so a large positive one is a very unfavourable step. What isn't in square brackets is a gas. Each gas is the one written molecule, though some would condense or form dimers, as those of Al and Ga do strongly. Plane-wave PAW DFT, with no zero-point terms. Learned potentials proposed the structures, r²SCAN+rVV10 converged them, and any other method is a single point on those. RPBE has no dispersion term, so can put a state that dispersion binds, as it does a large adsorbed molecule, far too high. This sort missed our check against the temperatures at which chlorosilanes and TiCl₄ begin to etch fluoride powders, which tests only an order. Over 17 cases, the energy of an atom's whole removal from one flat face in r²SCAN+rVV10 put 28 of 38 like pairs (74%) in the measured order, where the mark was 75% and chance gives 50%. Those cases rest on seven slabs, and no other ligand or sort of surface was tested. With two or more ligands on the atom, one search alone can miss a far lower form. "], "members": [{"member": "1", "note": "[La's share of the crystal] + H₂ → LaHCl₂ + HCl.", "r²SCAN+rVV10": 5.99, "HSE06-D3(BJ)": 6.03, "rev-vdW-DF2": 5.61, "RPBE": 3.83, "ωB97M-V": 6.18}, {"member": "2", "note": "[La's share of the crystal] + 2 H₂ → LaH₂Cl + 2 HCl.", "r²SCAN+rVV10": 8.49, "HSE06-D3(BJ)": 8.42, "rev-vdW-DF2": 8.05, "RPBE": 6.17, "ωB97M-V": 8.59}, {"member": "3", "note": "[La's share of the crystal] + 3 H₂ → LaH₃ + 3 HCl.", "r²SCAN+rVV10": 11.02, "HSE06-D3(BJ)": 10.83, "rev-vdW-DF2": 10.51, "RPBE": 8.54, "ωB97M-V": 11.01}], "agreement": {"margin": 0.03, "all methods but RPBE": {"on_each_member's_sign": {"agree": 3, "disagree": 0}, "on_each_pair's_order": {"agree": 3, "disagree": 0}}, "all methods": {"on_each_member's_sign": {"agree": 3, "disagree": 0}, "on_each_pair's_order": {"agree": 3, "disagree": 0}}, "HSE06-D3(BJ) against r²SCAN+rVV10": {"on_each_member's_sign": {"agree": 3, "disagree": 0}, "on_each_pair's_order": {"agree": 3, "disagree": 0}, "mean_difference": -0.0733, "mean_absolute_difference_as_percent_of_the_mean_size": 1.2, "mean_absolute_difference_in_changes_between_members_as_percent_of_their_mean_size": 4.6}, "rev-vdW-DF2 against r²SCAN+rVV10": {"on_each_member's_sign": {"agree": 3, "disagree": 0}, "on_each_pair's_order": {"agree": 3, "disagree": 0}, "mean_difference": -0.443, "mean_absolute_difference_as_percent_of_the_mean_size": 5.2, "mean_absolute_difference_in_changes_between_members_as_percent_of_their_mean_size": 2.6}, "ωB97M-V against r²SCAN+rVV10": {"on_each_member's_sign": {"agree": 3, "disagree": 0}, "on_each_pair's_order": {"agree": 3, "disagree": 0}, "mean_difference": 0.0933, "mean_absolute_difference_as_percent_of_the_mean_size": 1.2, "mean_absolute_difference_in_changes_between_members_as_percent_of_their_mean_size": 4.0}, "RPBE against r²SCAN+rVV10": {"on_each_member's_sign": {"agree": 3, "disagree": 0}, "on_each_pair's_order": {"agree": 3, "disagree": 0}, "mean_difference": -2.32, "mean_absolute_difference_as_percent_of_the_mean_size": 27.3, "mean_absolute_difference_in_changes_between_members_as_percent_of_their_mean_size": 6.4}}}]}